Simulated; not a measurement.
{"guest": "H", "face": "Rh(211)", "about": "H on the face and between the atoms under it. That bears on whether it gathers at the face of a growing film of Rh, or is buried in it. The face was cut from the crystal with a = 3.81 Å. It has (111) terraces three atoms wide, between (100) steps. In r²SCAN+rVV10 a thinner clean slab has a lower magnetic state, which isn't used.", "coverage": "7 H atoms in the cell, or 9.9 on each nm². One goes under the face while the others stay on their sites.", "method": "Plane-wave PAW DFT in VASP 6.6.1, with its usual datasets at 450 eV. rev-vdW-DF2 made the structures, from the proposals of the learned potential PET-MAD. RPBE, BEEF-vdW and r²SCAN+rVV10 are single points on those, with all lengths scaled to each one's own lattice. The face is an ideal one, in a small cell with no other defect, and energies are electronic unless they say otherwise. The slab is Rh56, 10.0 Å thick with its lowest 16 atoms held, in a cell of 0.71 nm² by 23.6 Å. Its k-mesh is 3×3 for structures and 4×4 shifted for energies, which are extrapolated from a Gaussian smearing of 0.2 eV, and have a dipole correction. The slab's runs have no spin, and each state was tested for a magnet from one start in rev-vdW-DF2. Against rev-vdW-DF2's, lengths are +1.2% in RPBE, +1.2% in BEEF-vdW, -0.3% in r²SCAN+rVV10. A depth is measured from the surface that a ball of radius 4 Å traces as it rolls over the film's nuclei. An atom is on the face where that is negative, shallow down to 2.15 Å, and deep from there to 4.3 Å.", "search": "PET-MAD relaxed 64 layers on the lone atom's sites, and DFT 3 of them. The layer is the lowest whose atoms all stay apart and on the face. The atom that goes under is PET-MAD's most weakly bound, among those whose removal moves no other by over 0.9 Å, if there are any. PET-MAD relaxed 480 starts of that atom, on the face and under it, and found 97 minima that leave the other atoms on their sites. DFT relaxed the lowest few of each zone, and also started in up to three shallow holes where PET-MAD has no minimum. A zone's state is the lowest that ended there. Any structure in which whole planes of the film had slid was set aside, even if lower, since these values are for the unfaulted film. PET-MAD then tried 96 bands between near minima, and 48 pushes of the atom. A top is the highest saddle that DFT converged on the lowest route that was found between two states, and was followed down on both sides. A route may begin at any site on the face whose depth is less than −0.8 Å, since moves along the face are taken to be easier. A lower state or route may exist, and a hop this near the face needn't have the bulk's barrier.", "known_errors": ["Our check against measurements, mostly quoted ones, had only lone atoms in pure metals, with no halogen and only two on a lattice site. It added the interstitials' zero-point energies. For the deepest H's energy against the enthalpy of solution in the bulk, in 14 cases (H), rev-vdW-DF2 was off by a mean 0.11 eV (24% of their mean size), and by 21% in the changes between them, which met our mark. The first figure is 42% in RPBE, 52% in BEEF-vdW and 23% in r²SCAN+rVV10. For the face's state against the deepest, beside the enthalpy of segregation, in 15 cases (C, S, Si and H), rev-vdW-DF2 was off by a mean 0.29 eV (23% of their mean size), and by 56% in the changes between them, which missed our mark. The first figure is 25% in RPBE, 25% in BEEF-vdW and 30% in r²SCAN+rVV10. Those on a lattice site were off by 0.70 eV (50%) and 0.75 eV (79%), against measurements that we had marked beforehand as weak.", "For the barriers against measured ones, most of which are of diffusion in the bulk and were set beside the inner hop's, in 15 cases (C, H, N and O), rev-vdW-DF2 was off by a mean 0.24 eV (18% of their mean size), and by 34% in the changes between them, which missed our mark. The first figure is 17% in RPBE, 19% in BEEF-vdW and 19% in r²SCAN+rVV10.", "In random samples, the differences between a case's states and tops moved by a mean 0.01 eV (1% of their mean size) and at most 0.10 eV, in 174 cases, with two more k-points each way in rev-vdW-DF2. Lone atoms' formation energies then moved by a mean 0.01 eV (1% of their mean size) and at most 0.14 eV, in 171 cases. The Bader charges' grid wasn't tested.", "Our DFT code, a second code with its own datasets, differed on the energies between states and tops by a mean 0.02 eV (1% of their mean size) and at most 0.14 eV, in 122 cases, and in r²SCAN+rVV10 by a mean 0.02 eV (1% of their mean size) and at most 0.15 eV, in 122 cases. It didn't repeat the formation energies.", "On lattice sites, a larger slab moved those differences in rev-vdW-DF2 by a mean 0.11 eV (13% of their mean size) and at most 0.53 eV, in 18 cases, and the formation energies by a mean 0.09 eV (5% of their mean size) and at most 0.59 eV, in 20 cases.", "Between the atoms, a larger slab moved those differences in rev-vdW-DF2 by a mean 0.08 eV (4% of their mean size) and at most 0.37 eV, in 9 cases, and the formation energies by a mean 0.05 eV (4% of their mean size) and at most 0.20 eV, in 9 cases.", "With three times the starts, on the same potential, 1 of 119 states and 1 of 15 tops were new or over 0.05 eV lower."], "states": {"on the face": {"mean_formation_energy_eV": {"from": "½ H2, in the gas", "rev-vdW-DF2": -0.52, "RPBE": -0.37, "BEEF-vdW": -0.3, "r²SCAN+rVV10": -0.61, "range": "0.31 eV, 69% of their mean size", "signs": "agree"}, "in_rev-vdW-DF2": {"depth_Å": -1.17, "height_over_the_clean_face's_outermost_atoms_Å": 0.03, "nearest_neighbours_Å": {"Rh": [1.84, 1.84, 1.85]}, "nearest_other_guest_Å": 2.73, "bader_charge_e": -0.1, "largest_move_of_a_film_atom_Å": 0.08, "strain_energy_of_the_film_without_its_guests_on_the_structures_mesh_eV": 0.1, "wavenumbers_cm-1": "666 700 1125", "it_and_its_neighbours_Å": "H 0.00 0.00 0.03; Rh -0.91 0.73 -1.40; Rh -0.05 -1.72 -0.64; Rh 1.67 0.37 -0.68; H -1.42 2.87 1.09; H 1.92 -3.33 1.11; H -1.73 -2.11 0.03; H -3.15 0.81 1.10; H 3.69 -1.30 1.09; H 2.00 3.56 -0.22"}}, "shallow": {"energy_over_that_on_the_face_eV": {"rev-vdW-DF2": 0.61, "RPBE": 0.53, "BEEF-vdW": 0.54, "r²SCAN+rVV10": 0.62, "range": "0.09 eV, 16% of their mean size", "signs": "agree"}, "in_rev-vdW-DF2": {"depth_Å": 0.94, "height_over_the_clean_face's_outermost_atoms_Å": -1.99, "nearest_neighbours_Å": {"Rh": [1.85, 1.85, 1.85, 2.06, 2.07, 2.08]}, "nearest_other_guest_Å": 2.44, "bader_charge_e": -0.06, "largest_move_of_a_film_atom_Å": 0.12, "strain_energy_of_the_film_without_its_guests_on_the_structures_mesh_eV": 0.23, "wavenumbers_cm-1": "658 706 749", "it_and_its_neighbours_Å": "H 0.00 0.00 -1.99; Rh 0.06 1.73 -1.34; Rh -1.69 -0.42 -1.36; Rh 0.94 -0.80 -0.61; Rh 1.78 0.29 -3.00; Rh -0.81 0.64 -3.78; Rh 0.06 -1.82 -3.00; H 2.97 -2.44 1.09; H -3.94 -0.26 1.14; H 0.97 0.93 0.05; H -0.49 3.84 1.11; H -2.22 1.80 1.13; H -2.16 -1.77 -0.19"}}, "deep": {"energy_over_that_on_the_face_eV": {"rev-vdW-DF2": 0.73, "RPBE": 0.65, "BEEF-vdW": 0.65, "r²SCAN+rVV10": 0.75, "range": "0.10 eV, 14% of their mean size", "signs": "agree"}, "in_rev-vdW-DF2": {"depth_Å": 3.14, "height_over_the_clean_face's_outermost_atoms_Å": -3.74, "nearest_neighbours_Å": {"Rh": [1.93, 1.94, 1.94, 1.94, 1.96, 1.96]}, "nearest_other_guest_Å": 4.55, "bader_charge_e": -0.06, "largest_move_of_a_film_atom_Å": 0.08, "strain_energy_of_the_film_without_its_guests_on_the_structures_mesh_eV": 0.18, "wavenumbers_cm-1": "570 585 642", "it_and_its_neighbours_Å": "H 0.00 0.00 -3.74; Rh 0.90 -0.73 -2.19; Rh 0.00 1.77 -2.96; Rh -1.74 -0.35 -2.96; Rh -0.86 0.70 -5.33; Rh 1.74 0.35 -4.57; Rh 0.01 -1.77 -4.57; H 1.19 -0.97 1.11; H 2.78 1.21 1.15; H -0.81 2.39 0.04; H -0.57 -3.03 1.13; H -3.97 3.24 1.13; H -3.91 -0.29 -0.21"}}}, "barriers": {"rates": "By transition-state theory for one atom, at kT/h over the highest in free energy of the top and the two states, with no tunnelling or count of equivalent paths. Only that atom vibrates, harmonically and as in rev-vdW-DF2, with modes under 50 cm⁻¹ raised to that. At a top it has the two modes across its own motion.", "°C": [200, 300, 400], "from the face to the shallow state": {"route": "PET-MAD's route has 7 saddles, of which DFT tried the highest 4.", "inward": {"barrier_eV": {"rev-vdW-DF2": 0.79, "RPBE": 0.69, "BEEF-vdW": 0.69, "r²SCAN+rVV10": 0.78, "range": "0.10 eV, 14% of their mean size"}, "rev-vdW-DF2_zero_point_change_to_the_top_eV": 0.04, "rev-vdW-DF2_prefactor_at_300_°C_per_s": "7.8e+12", "log10_rate_constant_per_s": {"rev-vdW-DF2": [4.0, 5.6, 6.7], "RPBE": [5.1, 6.5, 7.5], "BEEF-vdW": [5.1, 6.5, 7.4], "r²SCAN+rVV10": [4.2, 5.7, 6.8], "range": [1.1, 0.9, 0.8]}}, "outward": {"barrier_eV": {"rev-vdW-DF2": 0.18, "RPBE": 0.15, "BEEF-vdW": 0.16, "r²SCAN+rVV10": 0.15, "range": "0.03 eV, 19% of their mean size"}, "rev-vdW-DF2_zero_point_change_to_the_top_eV": 0.06, "rev-vdW-DF2_prefactor_at_300_°C_per_s": "7.1e+12", "log10_rate_constant_per_s": {"rev-vdW-DF2": [10.2, 10.7, 11.0], "RPBE": [10.5, 10.9, 11.2], "BEEF-vdW": [10.5, 10.9, 11.2], "r²SCAN+rVV10": [10.5, 10.9, 11.2], "range": [0.3, 0.2, 0.2]}}, "top_in_rev-vdW-DF2": {"depth_Å": 0.21, "height_over_the_clean_face's_outermost_atoms_Å": -1.32, "nearest_neighbours_Å": {"Rh": [1.68, 1.69, 1.69]}, "nearest_other_guest_Å": 2.97, "bader_charge_e": -0.12, "largest_move_of_a_film_atom_Å": 0.2, "strain_energy_of_the_film_without_its_guests_on_the_structures_mesh_eV": 0.37, "wavenumbers_cm-1": "1527 1617", "it_and_its_neighbours_Å": "H 0.00 0.00 -1.32; Rh 1.18 -0.96 -0.60; Rh 0.21 1.68 -1.39; Rh -1.60 -0.54 -1.39; H 3.13 -2.56 1.09; H -3.80 -0.34 1.15; H 1.43 2.35 -0.19; H -0.43 3.79 1.15; H -2.06 1.69 1.12; H -2.02 -1.87 -0.19"}, "minima_on_its_two_sides_in_rev-vdW-DF2": {"outer": {"is": "with a further guest on another site", "depth_Å": -0.93, "eV_against_the_top_on_the_structures_mesh": -0.75}, "inner": {"is": "with a further guest on another site", "depth_Å": 0.93, "eV_against_the_top_on_the_structures_mesh": -0.13}}}, "from the shallow state to the deep state": {"route": "PET-MAD's route has 4 saddles, of which DFT tried the highest 4. DFT tried the tops of 3 routes.", "inward": {"barrier_eV": {"rev-vdW-DF2": 0.48, "RPBE": 0.44, "BEEF-vdW": 0.44, "r²SCAN+rVV10": 0.48, "range": "0.04 eV, 9% of their mean size"}, "rev-vdW-DF2_zero_point_change_to_the_top_eV": 0.06, "rev-vdW-DF2_prefactor_at_300_°C_per_s": "7.1e+12", "log10_rate_constant_per_s": {"rev-vdW-DF2": [7.0, 8.1, 8.8], "RPBE": [7.5, 8.4, 9.1], "BEEF-vdW": [7.5, 8.4, 9.1], "r²SCAN+rVV10": [7.0, 8.1, 8.8], "range": [0.5, 0.3, 0.3]}}, "outward": {"barrier_eV": {"rev-vdW-DF2": 0.36, "RPBE": 0.33, "BEEF-vdW": 0.33, "r²SCAN+rVV10": 0.36, "range": "0.03 eV, 9% of their mean size"}, "rev-vdW-DF2_zero_point_change_to_the_top_eV": 0.08, "rev-vdW-DF2_prefactor_at_300_°C_per_s": "5.8e+12", "log10_rate_constant_per_s": {"rev-vdW-DF2": [8.0, 8.9, 9.4], "RPBE": [8.4, 9.1, 9.7], "BEEF-vdW": [8.4, 9.2, 9.7], "r²SCAN+rVV10": [8.1, 8.9, 9.5], "range": [0.4, 0.3, 0.3]}}, "top_in_rev-vdW-DF2": {"depth_Å": 1.9, "height_over_the_clean_face's_outermost_atoms_Å": -2.49, "nearest_neighbours_Å": {"Rh": [1.68, 1.68, 1.69]}, "nearest_other_guest_Å": 4.0, "bader_charge_e": -0.1, "largest_move_of_a_film_atom_Å": 0.14, "strain_energy_of_the_film_without_its_guests_on_the_structures_mesh_eV": 0.4, "wavenumbers_cm-1": "1534 1569", "it_and_its_neighbours_Å": "H 0.00 0.00 -2.49; Rh -1.24 1.01 -3.02; Rh 1.55 0.60 -2.21; Rh -0.28 -1.64 -2.21; H 1.77 0.29 1.09; H 3.37 2.49 1.16; H -0.24 3.62 0.05; H 0.03 -1.76 1.11; H -1.71 -3.84 1.15; H -3.33 0.98 -0.20"}, "minima_on_its_two_sides_in_rev-vdW-DF2": {"outer": {"is": "shallow", "depth_Å": 0.64, "eV_against_the_top_on_the_structures_mesh": -0.43}, "inner": {"is": "deep", "depth_Å": 2.44, "eV_against_the_top_on_the_structures_mesh": -0.12}}}}, "run_times": ["rev-vdW-DF2 single points on a crystal at several volumes in VASP (1 atoms): 361 s on 16 vCPUs (AMD EPYC).", "RPBE single points on a crystal at several volumes in VASP (1 atoms): 28 s on 16 vCPUs (Intel Xeon).", "BEEF-vdW single points on a crystal at several volumes in VASP (1 atoms): 242 s on 16 vCPUs (Intel Xeon).", "r²SCAN+rVV10 single points on a crystal at several volumes in VASP (1 atoms): 82 s on 16 vCPUs (AMD EPYC).", "a search with the learned potential PET-MAD, 9 runs (56 to 63 atoms): 23 to 4,109 s each on 16 vCPUs (AMD EPYC, Intel Xeon).", "rev-vdW-DF2 relaxation of a slab in VASP, with the learned potential PET-MAD choosing the steps, 21 runs (56 to 63 atoms): 1,225 to 3,610 s each on 16 vCPUs (AMD EPYC, Intel Xeon).", "rev-vdW-DF2 single point on a slab in VASP, with Bader's charges by critic2, 10 runs (56 to 63 atoms): 820 to 1,655 s each on 16 vCPUs (AMD EPYC, Intel Xeon).", "RPBE, BEEF-vdW and r²SCAN+rVV10 single points on a slab in VASP, 6 runs (56 to 63 atoms): 3,254 to 9,353 s each on 16 vCPUs (AMD EPYC, Intel Xeon).", "rev-vdW-DF2 test for spin in VASP (56 atoms): 4,342 s on 16 vCPUs (AMD EPYC).", "rev-vdW-DF2 test for spin, force constants of a guest, and single point without it in VASP, 5 runs (63 atoms): 3,506 to 9,900 s each on 16 vCPUs (AMD EPYC, Intel Xeon).", "rev-vdW-DF2 search for a saddle in VASP, with the learned potential PET-MAD choosing the steps, 10 runs (63 atoms): 1,962 to 3,819 s each on 16 vCPUs (AMD EPYC, Intel Xeon).", "rev-vdW-DF2 relaxations from a saddle's two sides in VASP, with the learned potential PET-MAD choosing the steps, 2 runs (63 atoms): 3,628 to 4,022 s each on 16 vCPUs (AMD EPYC, Intel Xeon).", "rev-vdW-DF2 relaxation of a molecule, and its single points in four functionals, in VASP (2 atoms): 132 s on 16 vCPUs (AMD EPYC)."]}